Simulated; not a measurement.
{"material": "amorphous SiO₂/largely crystalline HfO₂ with an oxide layer of 75% Ca and 25% Li", "family": "dipole layers between amorphous silica and largely crystalline hafnia", "design": {"dopant": "Ca", "codopant": "Li", "share": 25}, "added_cations_1e14_per_cm2": {"Ca": 5.44, "Li": 1.81}, "method": "Learned potentials made this structure. NEP89 quenched the two films, and PET-MAD relaxed them, and then, with every mass set to 25 u, melted the middle of the stack at 5000 K, held it at 3200 K for 4.5 ps, cooled it to 1400 K in 9 ps and then to 100 K, and relaxed it. r²SCAN at 500 eV (PAW, Γ point, dipole correction) then relaxed it for up to 12 steps, towards 0.12 eV/Å. Atoms tagged 0 stayed where the potentials put them, and those tagged 2 moved as one body. The undoped stacks' and crystalline oxides' values were calculated beforehand in the DFT code, with the same PAW files. A threshold shift is the vacuum step of a blank, which is the same stack with a layer of HfO₂, less this stack's.", "check_against_measurements": "This method missed its check: for six elements, differences between mean shifts were 0.32 V off, where 0.25 was allowed and predicting no change gives 0.44. That supports a large change's direction, and not its size. The other quantities are unchecked. No measured shift was compared for Ca. No measured shift was compared for Li.", "limits": "There is no silicon channel, gate metal or fixed charge, and the layer was put at the interface by hand. The potentials have no explicit long-range electrostatics. PET-MAD's energies favour large dipoles more than r²SCAN's do, so it probably exaggerates differences between layers. The slab's free faces can set its gap. The melt's height is fixed by an assumed volume for each oxide, which the added thickness mostly repeats.", "note": "This is one small glass. Its step scatters from glass to glass by 0.6 to 1.2 V, depending on the layer, so only the mean of many is a prediction. A state's shares are as the DFT code divides it among the atoms, and another division would give other shares.", "zero_of_the_shifts": "The blank only adds HfO₂ to HfO₂, which should shift nothing, yet its vacuum step lies 0.26 ± 0.05 V from that of the stack with no layer, for an unknown cause. So the zero of these shifts is unsure by about that much, and those from the blank were mostly more negative than the measured ones.", "threshold_shift_of_all_cells_V": {"mean": -0.834, "standard_error": 0.082, "cells": 124, "mean_from_the_stack_with_no_layer": -0.563}, "r2SCAN": {"vacuum_step_hafnia_less_silica_eV": 0.115, "slab_gap_eV": 4.055, "highest_filled_state_shares": {"Si": 0.0, "O": 0.96, "Hf": 0.04, "Ca": 0.0, "Li": 0.0}, "lowest_empty_state_shares": {"Si": 0.21, "O": 0.69, "Hf": 0.02, "Ca": 0.04, "Li": 0.04}, "threshold_shift_V": -2.136, "largest_force_left_eV_per_angstrom": 0.209, "dopants": {"Ca": {"effective_coordination_number": 5.24, "oxygen_bond_angstrom": 2.335, "share_of_its_oxygens_on_Si": 0.55, "share_of_its_oxygens_on_Hf": 0.65}, "Li": {"effective_coordination_number": 2.76, "oxygen_bond_angstrom": 1.926, "share_of_its_oxygens_on_Si": 0.83, "share_of_its_oxygens_on_Hf": 0.5}}, "Si_O_Si_bridges": 41, "oxygens_on_one_Si": 14, "O_O_bonds": 0}, "structure_from_the_learned_potentials": {"cell_angstrom": [10.5, 10.5, 28.0], "elements": "Si O O Si O O Si O O O O O O O O O O O Si Si O Si O O O O Si Si O O Si O O Si Si O Si O Si Si O O O O Si Si O O O O O O O Si Si O O O Si Si Si O O Si O O O Si O O O Si O Hf Hf O Hf O O O Hf O O Hf O O O O O O Hf Hf Hf O O O O Hf O Hf Hf O O Hf Hf O O Hf O Hf Hf O Hf O Hf O Hf O O O O O Hf O O Hf O O O Hf O O O O O O O O O O O Hf O Hf O Ca O Ca Ca O Ca Li Ca Ca O Li O O O", "tags": "110110010111001001101111011001000100010100000111100100100011011010001010111222122112212221121211222211121221122221121111221122121121211221221112111111111111111", "positions_angstrom": [[3.658, 7.91, 13.231], [3.706, 6.426, 10.011], [6.627, 9.704, 5.472], [5.809, 0.995, 13.27], [7.484, 7.919, 13.529], [6.718, 4.893, 7.666], [4.509, 2.993, 8.379], [5.917, 2.835, 9.144], [7.6, 8.615, 7.764], [4.34, 1.614, 13.129], [3.965, 4.376, 12.079], [9.06, 9.553, 9.817], [5.556, 5.339, 5.329], [1.045, 4.351, 5.99], [4.246, 10.023, 10.029], [8.348, 3.036, 8.33], [1.243, 9.675, 5.603], [7.212, 4.713, 10.265], [9.569, 6.45, 10.485], [0.204, 8.68, 6.38], [2.957, 6.635, 12.474], [8.501, 1.902, 14.356], [9.529, 2.596, 13.242], [0.213, 7.566, 10.285], [4.457, 6.346, 7.449], [5.234, 2.298, 16.841], [3.101, 5.476, 11.298], [7.862, 9.688, 6.549], [9.864, 2.401, 6.292], [1.325, 4.063, 13.267], [4.021, 10.445, 8.489], [7.293, 3.114, 5.881], [2.915, 6.08, 5.356], [0.642, 3.948, 9.793], [3.371, 5.82, 8.511], [4.822, 3.277, 6.8], [7.117, 3.914, 8.91], [9.51, 6.81, 14.771], [1.555, 5.878, 6.245], [5.43, 9.546, 11.053], [3.652, 4.265, 8.929], [3.831, 10.454, 5.368], [1.917, 5.953, 7.827], [3.85, 1.557, 8.578], [6.113, 4.17, 6.327], [0.542, 2.811, 12.611], [6.479, 8.692, 10.186], [9.182, 6.208, 12.067], [2.476, 8.853, 13.726], [1.891, 1.73, 6.221], [5.171, 9.845, 7.507], [9.942, 5.065, 9.7], [8.015, 0.734, 7.038], [0.844, 2.901, 6.726], [8.443, 6.599, 13.585], [9.223, 9.119, 5.871], [2.683, 10.059, 7.653], [0.941, 3.118, 8.339], [0.163, 9.089, 9.613], [7.879, 8.581, 9.347], [2.395, 0.167, 6.167], [0.155, 2.94, 10.994], [7.408, 5.327, 13.692], [8.362, 2.306, 6.859], [1.177, 10.037, 10.314], [4.749, 7.971, 5.45], [0.517, 7.113, 5.988], [4.431, 6.442, 5.834], [8.246, 7.037, 9.702], [0.293, 8.938, 7.987], [1.798, 4.841, 10.533], [5.069, 9.499, 5.908], [10.389, 0.128, 19.023], [6.203, 1.91, 18.547], [9.227, 3.782, 17.297], [3.724, 8.978, 20.852], [4.842, 7.23, 21.14], [6.207, 0.227, 22.613], [2.39, 7.226, 18.867], [3.723, 5.483, 20.852], [4.839, 0.229, 21.138], [7.741, 8.602, 16.511], [7.582, 3.487, 18.449], [7.505, 8.972, 22.241], [3.724, 1.981, 20.85], [10.325, 7.161, 18.97], [8.975, 5.476, 20.852], [6.251, 1.973, 20.654], [8.649, 0.223, 22.663], [4.549, 8.72, 12.108], [9.077, 7.124, 17.251], [2.256, 8.977, 22.245], [1.28, 5.462, 18.531], [3.4, 3.731, 22.664], [1.596, 1.645, 12.916], [5.054, 3.79, 18.999], [8.649, 3.721, 22.662], [4.839, 3.732, 21.138], [8.654, 7.225, 22.669], [7.502, 1.972, 22.239], [6.387, 8.636, 15.024], [4.733, 7.424, 14.36], [10.328, 2.096, 17.063], [2.254, 1.979, 22.24], [3.818, 7.202, 17.407], [0.958, 3.729, 22.614], [8.976, 8.972, 20.851], [1.262, 8.995, 18.442], [2.612, 5.646, 16.846], [10.093, 7.224, 21.144], [10.089, 3.724, 21.139], [1.005, 8.968, 20.661], [7.504, 5.473, 22.241], [8.754, 0.411, 14.712], [6.466, 9.048, 18.461], [3.406, 7.231, 22.671], [1.09, 1.868, 18.564], [7.613, 7.285, 18.698], [2.267, 0.33, 18.156], [5.071, 0.176, 18.997], [6.252, 8.971, 20.657], [6.212, 7.225, 22.614], [3.774, 3.812, 16.91], [2.308, 3.566, 18.341], [6.208, 3.727, 22.612], [2.254, 5.48, 22.244], [5.226, 8.761, 16.829], [1.001, 1.973, 20.656], [7.866, 5.445, 16.933], [3.09, 3.099, 13.811], [6.252, 5.474, 20.656], [2.791, 2.449, 15.701], [1.002, 5.473, 20.658], [10.342, 3.804, 19.051], [10.418, 5.455, 17.025], [3.4, 0.23, 22.663], [8.974, 1.972, 20.848], [10.465, 8.657, 16.889], [0.962, 7.224, 22.619], [0.958, 0.229, 22.614], [7.436, 0.324, 18.152], [6.486, 5.442, 18.556], [5.106, 7.23, 19.01], [10.09, 0.223, 21.139], [6.158, 0.248, 11.839], [6.521, 4.269, 15.439], [5.762, 10.43, 14.501], [3.784, 0.269, 16.528], [1.114, 7.638, 15.176], [7.009, 2.121, 13.512], [8.0, 3.919, 12.086], [6.406, 6.36, 9.959], [2.45, 10.404, 11.977], [9.222, 0.076, 16.851], [5.193, 5.511, 17.015], [4.795, 5.517, 13.525], [8.35, 2.971, 15.566], [2.572, 8.636, 16.746], [4.334, 4.291, 14.835]]}, "structure_after_r2SCAN": {"cell_angstrom": [10.5, 10.5, 28.0], "elements": "Si O O Si O O Si O O O O O O O O O O O Si Si O Si O O O O Si Si O O Si O O Si Si O Si O Si Si O O O O Si Si O O O O O O O Si Si O O O Si Si Si O O Si O O O Si O O O Si O Hf Hf O Hf O O O Hf O O Hf O O O O O O Hf Hf Hf O O O O Hf O Hf Hf O O Hf Hf O O Hf O Hf Hf O Hf O Hf O Hf O O O O O Hf O O Hf O O O Hf O O O O O O O O O O O Hf O Hf O Ca O Ca Ca O Ca Li Ca Ca O Li O O O", "tags": "110110010111001001101111011001000100010100000111100100100011011010001010111222122112212221121211222211121221122221121111221122121121211221221112111111111111111", "positions_angstrom": [[3.797, 7.717, 13.159], [3.565, 6.424, 10.018], [6.627, 9.704, 5.472], [5.755, 0.731, 12.999], [7.595, 7.479, 13.197], [6.718, 4.893, 7.666], [4.509, 2.993, 8.379], [5.917, 2.836, 9.14], [7.6, 8.615, 7.764], [4.336, 1.384, 12.695], [3.941, 4.308, 11.97], [9.047, 9.451, 9.848], [5.556, 5.339, 5.329], [1.045, 4.351, 5.99], [4.244, 9.896, 9.973], [8.348, 3.036, 8.33], [1.243, 9.675, 5.603], [7.285, 4.64, 10.294], [9.713, 6.354, 10.35], [0.204, 8.68, 6.38], [2.818, 6.521, 12.506], [8.413, 1.291, 14.064], [9.56, 1.853, 13.01], [0.313, 7.524, 10.219], [4.457, 6.346, 7.449], [5.538, 1.805, 16.38], [3.036, 5.42, 11.278], [7.862, 9.688, 6.549], [9.864, 2.401, 6.292], [1.19, 3.676, 13.309], [4.021, 10.445, 8.489], [7.293, 3.114, 5.881], [2.915, 6.08, 5.356], [0.62, 3.881, 9.771], [3.371, 5.82, 8.511], [4.822, 3.277, 6.8], [7.117, 3.914, 8.91], [9.685, 6.498, 14.53], [1.555, 5.878, 6.245], [5.442, 9.292, 10.901], [3.652, 4.265, 8.929], [3.831, 10.454, 5.368], [1.917, 5.953, 7.827], [3.85, 1.557, 8.578], [6.113, 4.17, 6.327], [0.52, 2.46, 12.495], [6.469, 8.399, 10.069], [9.423, 5.957, 11.892], [2.714, 8.763, 13.674], [1.891, 1.73, 6.221], [5.171, 9.845, 7.507], [10.009, 5.023, 9.475], [8.015, 0.734, 7.038], [0.844, 2.901, 6.726], [8.628, 6.22, 13.356], [9.223, 9.119, 5.871], [2.683, 10.059, 7.653], [0.941, 3.118, 8.339], [0.164, 9.059, 9.606], [7.917, 8.449, 9.313], [2.395, 0.167, 6.167], [0.002, 2.89, 10.942], [7.727, 4.868, 13.448], [8.362, 2.306, 6.859], [1.158, 10.052, 10.259], [4.749, 7.971, 5.45], [0.517, 7.113, 5.988], [4.431, 6.442, 5.834], [8.36, 6.934, 9.639], [0.293, 8.938, 7.987], [1.73, 4.728, 10.589], [5.069, 9.499, 5.908], [10.694, -0.369, 18.546], [6.51, 1.398, 18.088], [9.537, 3.272, 16.875], [4.022, 8.462, 20.388], [5.14, 6.713, 20.677], [6.505, -0.29, 22.149], [2.723, 6.716, 18.425], [4.021, 4.967, 20.388], [5.137, -0.288, 20.674], [8.082, 8.183, 16.168], [7.877, 3.003, 18.035], [7.803, 8.456, 21.778], [4.022, 1.464, 20.386], [10.642, 6.642, 18.507], [9.273, 4.959, 20.389], [6.549, 1.456, 20.191], [8.947, -0.294, 22.199], [4.593, 8.393, 11.894], [9.382, 6.624, 16.807], [2.555, 8.46, 21.781], [1.589, 4.982, 18.084], [3.698, 3.214, 22.201], [1.696, 1.406, 12.562], [5.327, 3.27, 18.525], [8.947, 3.205, 22.198], [5.137, 3.215, 20.674], [8.952, 6.708, 22.205], [7.8, 1.456, 21.775], [6.81, 8.552, 14.695], [4.92, 7.113, 14.132], [10.668, 1.597, 16.57], [2.552, 1.462, 21.776], [4.163, 6.717, 16.948], [1.256, 3.213, 22.15], [9.274, 8.456, 20.388], [1.587, 8.488, 18.009], [2.934, 5.153, 16.421], [10.391, 6.708, 20.68], [10.387, 3.208, 20.675], [1.303, 8.451, 20.197], [7.802, 4.957, 21.778], [8.316, -0.276, 14.36], [6.785, 8.567, 18.052], [3.704, 6.715, 22.207], [1.407, 1.365, 18.104], [7.924, 6.758, 18.254], [2.578, -0.172, 17.727], [5.396, -0.327, 18.549], [6.551, 8.454, 20.193], [6.51, 6.708, 22.151], [4.1, 3.314, 16.61], [2.599, 3.088, 17.976], [6.506, 3.211, 22.149], [2.552, 4.963, 21.78], [5.577, 8.366, 16.389], [1.299, 1.456, 20.193], [8.193, 4.917, 16.486], [3.125, 2.807, 13.589], [6.55, 4.958, 20.192], [2.99, 1.992, 15.386], [1.3, 4.956, 20.195], [10.621, 3.283, 18.583], [10.741, 4.944, 16.552], [3.698, -0.286, 22.199], [9.272, 1.455, 20.385], [10.789, 8.167, 16.459], [1.261, 6.707, 22.156], [1.256, -0.288, 22.15], [7.766, -0.15, 17.723], [6.827, 4.947, 18.118], [5.423, 6.757, 18.544], [10.388, -0.293, 20.675], [6.25, -0.032, 11.623], [6.748, 3.714, 15.084], [5.613, 10.13, 14.167], [3.982, -0.279, 15.998], [1.42, 7.029, 14.826], [6.997, 1.803, 13.269], [8.234, 3.478, 11.835], [6.692, 6.358, 10.549], [2.585, 10.131, 11.84], [9.553, -0.41, 16.464], [5.518, 5.013, 16.599], [4.897, 5.245, 13.437], [8.477, 2.256, 15.334], [2.881, 8.12, 16.339], [4.557, 3.82, 14.525]]}, "run_times": ["melt and quench of 2 cells with the learned potential PET-MAD, 64 runs (159 atoms): 1,928 to 5,851 s each on 4 vCPUs (AMD EPYC, Intel Xeon).", "r²SCAN relaxation, 124 runs (159 atoms): 124 to 1,254 s each on 16 vCPUs (AMD EPYC, Intel Xeon).", "HSE06 single point, 4 runs (159 atoms): 362 to 1,818 s each on 16 vCPUs (AMD EPYC, Intel Xeon)."]}